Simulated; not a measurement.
{"formula": "CuMnAm2O6", "space_group": "P2_1/c", "property": "relaxed structure and formation energy", "method": {"name": "r²SCAN+U (U = 1.7 eV on Mn)", "program": "dft", "known_error": "On oxides and halides with a U in our tests, it missed measured formation enthalpies by 0.03 eV per atom and volumes by 1% on average."}, "notes": ["DFT took every step of the relaxation. No distortion of lower symmetry was looked for, except any that an order of spins or orbitals brings, so the crystal may be unstable against one.", "The values with spin–orbit coupling rest on a further run, with no atom moved and the spins started along c. All the others leave it out. With Pa to Cm we haven't tested the coupling's effect on the formation energy against measurement, and it can differ much between functionals and between programs.", "The hull is built from a list of measured and predicted phases of these elements, in the same method. Most of those were relaxed by a learned potential and then loosely by DFT, which in a few left the potential's cell as it was.", "The energies of the metals with a U, and of O₂, F₂ and Cl₂, each have a shift that is fitted to measured formation enthalpies.", "The density takes Am's mass number as 243.", "The states at the Fermi level are averaged over about 0.1 eV.", "A label such as O1 counts that element's sites, in the structure's order.", "Our list of phases has no other structure of this formula, so none was compared.", "Nearly all the compounds of Am from which the hull is built are copies of like elements' compounds, so a missing competing phase is likelier than usual.", "r²SCAN binds monovalent Cu in oxides too weakly against divalent Cu and the metal, by about 0.1 eV for each Cu atom in our test against measurement. So it makes Cu₂O unstable against CuO and Cu, though the real one is stable.", "A partly filled 5f shell has several states in r²SCAN, and a calculation can end in one that is up to 0.1 eV per atom above the lowest, with another gap and another ranking of the magnetic orders. In our tests against measurement, r²SCAN bound trivalent americium too weakly, by about 0.8 eV for each Am atom, and tetravalent by 0.4. So it can make americium divalent where it really isn't.", "The moments on americium are the spins alone, without the orbital moment. In trivalent americium, the usual kind, the orbital moment cancels the spin, so americium may really have no moment.", "Americium has no stable isotope, so this crystal is radioactive.", "r²SCAN puts the filled 5f levels of americium too high and the empty ones too low, which can close a gap, and then makes its magnetic order unreliable.", "r²SCAN+U can choose the wrong magnetic order, or give one to a crystal that really has none."], "caution": "Some of these results are doubtful; see the notes after them.", "structure": {"cell": {"a": 5.419, "b": 5.628, "c": 9.301, "beta": 125.69}, "sites": [["Cu", "2a", 0, 0, 0], ["Mn", "2d", 0.5, 0, 0.5], ["Am", "4e", 0.2476, 0.0502, 0.7507], ["O", "4e", 0.1618, 0.1713, 0.4617], ["O", "4e", 0.2878, 0.6983, 0.4634], ["O", "4e", 0.3331, 0.0245, 0.2531]], "relaxed_in": "r²SCAN+U (U = 1.7 eV on Mn)", "before_relaxation": {"source": "a guess, made by putting other elements into another crystal's structure, with its cell estimated from like compounds, by learned potentials and a fit to DFT's volumes", "space_group": "P2_1/c", "cell": {"a": 5.374, "b": 5.685, "c": 9.099, "beta": 125.92}, "sites": [["Cu", "2a", 0, 0, 0], ["Mn", "2d", 0.5, 0, 0.5], ["Am", "4e", 0.2347, 0.0653, 0.7496], ["O", "4e", 0.1694, 0.1872, 0.455], ["O", "4e", 0.2631, 0.7151, 0.4532], ["O", "4e", 0.3399, 0.0253, 0.2505]]}}, "values": {"formation_energy_eV_per_atom": -2.427, "energy_above_hull_meV_per_atom": 88, "band_gap_eV": 0.0, "states_at_fermi_level_per_eV_per_atom": 0.3, "unenhanced_sommerfeld_coefficient_mJ_per_K2_per_mol_of_atoms": 0.72, "density_g_per_cm3": 10.1, "volume_Å3_per_atom": 11.52, "magnetic_order": "ferrimagnetic", "kind_of_order_is_decided_in_this_method": true, "net_moment_μB_per_formula_unit": 14.0, "formation_energy_with_spin_orbit_eV_per_atom": -2.464, "band_gap_with_spin_orbit_eV": 0.0, "states_at_fermi_level_with_spin_orbit_per_eV_per_atom": 0.56, "dimensions_of_bonding": 3, "is_polar": false, "nearest_neighbours_Å": {"Mn–O": 1.91, "Cu–O": 1.96, "Am–O": 2.29}, "neighbours": {"Cu": "6 O (2 at 1.96, 2 at 2.10 and 2 at 2.16 Å) [CuO₆ octahedron, uneven bonds]", "Mn": "6 O (2 at 1.91, 2 at 1.92 and 2 at 1.97 Å) [MnO₆ octahedron]", "Am": "8 O at 2.29 to 2.76 Å [1 more O at 3.15 Å]", "O1": "1 Mn at 1.91 Å, 1 Cu at 2.16 Å and 3 Am (1 at 2.29, 1 at 2.54 and 1 at 2.76 Å)", "O2": "1 Mn at 1.97 Å, 1 Cu at 2.10 Å and 3 Am (1 at 2.33, 1 at 2.51 and 1 at 2.76 Å)", "O3": "1 Mn at 1.92 Å, 1 Cu at 1.96 Å (Mn–O–Cu 153°) and 2 Am at 2.33 and 2.44 Å"}, "shortest_distances_of_other_pairs_Å": {"Mn–Am": 3.16, "Cu–Am": 3.16, "Cu–Mn": 3.78, "Am–Am": 3.81}, "lowest_mixture_of_other_formulas": [{"formula": "AmO2", "space_group": "Fm-3m", "share_of_atoms": 0.6, "formation_energy_eV_per_atom": -3.191}, {"formula": "CuMnO2", "space_group": "C2/m", "share_of_atoms": 0.4, "formation_energy_eV_per_atom": -1.501, "structure_is_from": "the Materials Project"}], "energy_above_that_mixture_meV_per_atom": 88}, "notes_on_the_results": {"notes": ["Through its 6 O, Cu shares faces with 2 Am, edges with 4 Am, and corners with 6 Mn and 2 Am. Through its 6 O, Mn shares faces with 2 Am, edges with 4 Am, and corners with 6 Cu and 2 Am. Through its 8 O, Am shares faces with 1 Cu and 1 Mn, edges with 2 Cu, 2 Mn and 4 Am, and corners with 1 Cu, 1 Mn and 6 Am.", "The formation energy is relative to fcc Cu, Mn's fitted energy, distorted double hcp Am (antiferromagnetic in r²SCAN, unlike the real metal) and O₂'s fitted energy.", "The relaxed crystal is itself among the listed phases, one built by analogy with a form of Nd₂CuMnO₆.", "Occupations of the d shells' natural orbitals, out of 1 for each spin, with U = 1.7 eV on Mn: Mn, majority 0.99 × 3, 0.63, 0.55 and minority 0.29, 0.27, 0.11 × 2, 0.10.", "The electrons with a U may settle in several states, and this is the lowest that a search found in this cell.", "Spin–orbit coupling's change in the states at the Fermi level is so large that it may come from a sharp peak in the density of states, and is then unreliable.", "The crystal comes out as a metal with its U, which suits insulators: a U favours moments, and an order of charges or orbitals that would open a gap can be missed."]}, "run_times": {"relaxation_and_ground_state": ["r²SCAN+U single point, 12 runs (20 atoms, spin-polarised): from 33 s (24 k-points, light settings) to 2.8 min (48 k-points) on 4 vCPUs (Intel Xeon), summing to 18 min.", "r²SCAN+U single point, 15 runs (spin-polarised): from 28 s (20 atoms, 90 k-points, light settings) to 13 min (20 atoms, 392 k-points) on 16 vCPUs (Intel Xeon), summing to 28 min.", "r²SCAN+U single point (40 atoms, 192 k-points, spin-polarised): 2.2 min on 32 vCPUs (AMD EPYC).", "r²SCAN+U search for the lowest filling of the orbitals, 2 runs (20 atoms, 12 k-points, spin-polarised, light settings): 26 s to 2.7 min each on 4 vCPUs (Intel Xeon).", "r²SCAN+U relaxation, 4 runs (spin-polarised): from 7.0 min (20 atoms, 180 k-points, 8 steps) to 86 min (40 atoms, 96 k-points, 18 steps) on 16 vCPUs (Intel Xeon), summing to 1.9 h.", "r²SCAN+U single point with band energies, 2 runs (20 atoms, 378 k-points, spin-polarised): 91 s (bands at 260 k-points) and 2.7 min (bands at 10 k-points) on 16 vCPUs.", "r²SCAN+U single point with density of states (20 atoms, 90 k-points, 720-point k-mesh for the density of states, spin-polarised): 1.9 min on 16 vCPUs (Intel Xeon).", "r²SCAN+U+SOC single point with density of states (20 atoms, 90 k-points, 720-point k-mesh for the density of states): 17 min on 16 vCPUs (Intel Xeon).", "Together these used 47 vCPU-hours."]}}